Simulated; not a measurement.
{"reaction": "[In(H₂O)₆]³⁺ + C₅H₇NO₄²⁻ ⇌ [In(C₅H₇NO₄)(H₂O)₃]⁺ + 3 H₂O", "what": "Binding of C₅H₇NO₄²⁻, to give In(III) with 1 × L-glutamate, at a net charge of +1", "ligand": {"name": "L-glutamate", "as_a_neutral_molecule": "C₅H₉NO₄", "SMILES_without_its_movable_protons,_and_with_its_donors_numbered": "[NH2:1][C@@H](CCC([O-:4])=[O:5])C([O-:2])=[O:3]"}, "about": "An equilibrium in water at 25 °C and infinite dilution, of the sort that decides what wet etches, cleans and polishes dissolve and keep in solution. A complex here has one central atom, and is given in its lowest form found, with whatever number of bound waters that has. Ions and ligands are crossed to fill series, so many of these species would really precipitate, polymerise or react further, or form too slowly to be seen, and none of that is considered.", "series": ["Binding of C₅H₇NO₄²⁻, to give M(III) with 1 × L-glutamate, at a net charge of +1", "Binding of L, with a charge of −2, to give In(III) with 1 × L, at a net charge of +1", "Binding of C₅H₇NO₄²⁻, to give In(III) with n × L-glutamate, at a net charge of +3 − 2n"], "method": {"solvent": "There are two models of the water, both inside a continuum. The fuller one gives each solute 12 explicit outer waters, beyond any that are bound to its centre. The other has no outer waters. The continuum has no hydrogen bonds, and hydrates small or highly charged ions too weakly, so without outer waters a reaction that neutralises charge is often too favourable by many powers of ten.", "structures": "The learned potential OrbMol-v2, with a cheap continuum and corrections from DFT, searched the number of bound waters, the donors, the protons' places, the shape and the conformation. The lowest forms were then relaxed in B3LYP-D4 by PySCF, in C-PCM water with SMD's radii, with def2-SVP on H to F, def2-TZVP on heavier atoms (less the main groups' f functions), and diffuse functions on N, chalcogens and halogens. They were ranked by their free energy in ωB97M-V, the main method, less 8 kJ/mol for each bound water, which is our estimate of its gain from outer waters. The lowest was given outer waters, as were any close second and any likely form with one or two more bound waters, which may last only among outer ones. The lowest of those was then taken, by that method and the potential's vibrations, or by DFT's own where those were in doubt. It's used in every method. The model with no outer waters uses the form from which that cluster was begun, which needn't be its own lowest. Except under its clusters, a species is described below as it is with no outer waters.", "outer_waters": "The learned potential searched about 250 arrangements of the outer waters on that form, and B3LYP-D4 relaxed the whole of the likeliest cluster in which the solute keeps its protons and ligands. Its vibrations are from one-sided differences of DFT's forces, less the potential's estimate of their anharmonic error. A solute X has the chemical potential of X(H₂O)₁₂, less that of (H₂O)₁₂ at a twelfth of the liquid's concentration. One minimum so stands for the liquid's many arrangements. Bound waters may come off as it relaxes, which leaves more than 12 outer ones, and those further ones are subtracted at water's own chemical potential. The solute's conformation isn't searched again among the waters, so it may keep an inner hydrogen bond that they would really open. A free ligand, or an ion with only water's ligands, usually has the mean of two or three independent searches. Any CCSD(T) value with outer waters is ωB97M-V's, plus what CCSD(T) changes in the reaction without them, in which each proton is for this counted as H₃O⁺ less H₂O. There is none if a species has another form among the waters.", "free_energies": "All methods share the terms for nuclear motion: a rigid rotor with B3LYP-D4's unscaled harmonic vibrations, from differences of its forces, with Grimme's free-rotor entropy for modes under about 100 cm⁻¹. Small imaginary wavenumbers, which waters' nearly free turns often give, count as real. The terms include the spin's multiplicity and the symmetry number, which for a complex and its clusters is that of its donors on the nearest ideal polyhedron, halved if it's chiral and its ligand isn't. A linear complex has the whole molecule's, if that is larger. Other forms, conformers and orbital degeneracy aren't counted. Solutes are at 1 mol/L, and water is the pure liquid.", "energies": "Final energies are single points by PySCF, in the def2-TZVPD basis with density fitting, in SMD's continuum of water at 25 °C, with SMD18's radii for Br and I and at least 2 Å for each metal. Elements past Kr have def2's scalar-relativistic core potentials, and there is no other relativity, no spin–orbit coupling and no counterpoise correction. The second continuum is C-PCM, with 1.2 times the van der Waals radii (1.32 Å for H, and at least 2.4 Å for metals) and no surface tensions. The values in a vacuum are on the same structures. There most ions with two or more negative charges don't bind their last electrons, which only the basis holds in. CCSD(T) is a composite estimate of its basis limit in a vacuum, with ωB97M-V's solvation energy added: Hartree–Fock in quadruple zeta, MP2's correlation extrapolated from triple and quadruple zeta (both by PySCF), and Psi4's DLPNO-CCSD(T) less its local MP2 in triple zeta, with its normal cut-offs, but for a tight one on pairs and looser ones on triples. The bases are jun-cc-pV(n+d)Z for H, B to F and Al to Cl, cc-pwCVnZ for the d block, and aug-cc-pwCVnZ less its highest diffuse shell for the heavier p block, with core potentials from Cu on. The d block's outer cores and the heavier p block's d shells are correlated, and other cores are frozen. On 14 small reactions of ours, the local approximation was 0.014 eV (0.6% of their mean size) from canonical CCSD(T) on average, and at most 0.04 eV (3%), and bound every complex a little too weakly.", "water": "With outer waters, a water molecule's chemical potential is the step from (H₂O)₁₂ to (H₂O)₁₃, by the means of about 16 searches of each. Without them, it's that of one molecule in the continuum, at 55.34 mol/L.", "properties": "Charges, spins and Wiberg's bond orders are of ωB97M-V's orbitals in SMD, in intrinsic atomic orbitals that are built on the free atoms' Hartree–Fock orbitals. The frontier levels are that calculation's too, where the lowest empty one is often a diffuse state, and the dipole is about the centre of mass.", "tests": "Of 464 species that were searched again with twice the starts, 13 came out over 14 kJ/mol lower with outer waters, which is 2.5 powers of ten in a constant, and 13 as much higher. The largest fall was 25 kJ/mol. Of 925 searches of outer waters on ions that had several, 1 ended over 25 kJ/mol above their middle one, or the lower of two. Such a stray is left out, but wouldn't be noticed in a complex with a ligand, which nearly always has only one. In 189 reactions with no outer waters, ωB97M-V/def2-QZVPPD was 2.9 kJ/mol from the main method on average (4.2% of their free energies' mean size). In 189 reactions with no outer waters, ωB97M-V by Psi4 was 0.9 kJ/mol from the main method on average (1.3% of their free energies' mean size).", "runs": "The runs below include those on rival forms, whose warnings needn't apply to the forms that are used."}, "results": [{"model": "with 12 outer waters", "equation": "[In(H₂O)₆]³⁺ + C₅H₇NO₄²⁻ ⇌ [In(C₅H₇NO₄)(H₂O)₃]⁺ + 3 H₂O", "known_error": "Against 553 binding constants that were measured, or follow from measured constants, ωB97M-V's values with 12 outer waters were 2.5 powers of ten off on average (50% of their mean size), with a mean error of +1.8. The other methods' average misses were: PBE0-D3(BJ) 3.3, r²SCAN-D4 2.9, CCSD(T) 2.5 (on 131). Between like-charged cases that differ only in the ion or the ligand, the 2741 changes were off by 67% of their measured mean size, and 92% of the 1754 of a power of ten or more had the right sign. Within one oxidation state, the 2708 changes were off by 67% of their measured mean size, and 92% of the 1736 of a power of ten or more had the right sign. The check of ωB97M-V, whose marks were 2 powers of ten, 50% and 85%, was missed. For the 172 with a ligand that we class, like this one, as binding by two donors, the mean error was +2.3, with a standard deviation of 1.8. For the 22 with this case's charges, the mean error was +1.6, with a standard deviation of 1.7. For the 17 with this ion, the mean error was +0.4, with a standard deviation of 2.4. For the 4 with this ligand, the mean error was +2.7.", "scatter": "Independent searches of one solute's outer waters scatter by about 6 kJ/mol, which here is a standard deviation of about 1.4 in the value.", "log₁₀ K of binding": {"ωB97M-V": 13.5, "PBE0-D3(BJ)": 15.4, "r²SCAN-D4": 13.6, "CCSD(T)": 16.4}, "agreement": "The 4 methods agree in sign, and span 2.9, or 21% of ωB97M-V's value. They share the structures and the model of the water, whose errors aren't in that spread."}, {"model": "with no outer waters", "equation": "[In(H₂O)₆]³⁺ + C₅H₇NO₄²⁻ ⇌ [In(C₅H₇NO₄)(H₂O)₃]⁺ + 3 H₂O", "known_error": "Against 553 binding constants that were measured, or follow from measured constants, ωB97M-V's values with no outer waters were 9.3 powers of ten off on average (185% of their mean size), with a mean error of +9.3. The other methods' average misses were: PBE0-D3(BJ) 10.0, r²SCAN-D4 10.1, LC-ωPBE-D3(BJ) 10.4, CCSD(T) 9.1 (on 188). Between like-charged cases that differ only in the ion or the ligand, the 2741 changes were off by 121% of their measured mean size, and 93% of the 1754 of a power of ten or more had the right sign. Within one oxidation state, the 2708 changes were off by 120% of their measured mean size, and 93% of the 1736 of a power of ten or more had the right sign. The check of ωB97M-V, whose marks were 2 powers of ten, 50% and 85%, was missed. For the 172 with a ligand that we class, like this one, as binding by two donors, the mean error was +9.8, with a standard deviation of 4.6. For the 22 with this case's charges, the mean error was +14.4, with a standard deviation of 6.3. For the 17 with this ion, the mean error was +11.2, with a standard deviation of 5.1. For the 4 with this ligand, the mean error was +13.5.", "log₁₀ K of binding": {"ωB97M-V": 29.0, "PBE0-D3(BJ)": 30.3, "r²SCAN-D4": 29.0, "LC-ωPBE-D3(BJ)": 30.8, "CCSD(T)": 31.9}, "agreement": "The 5 methods agree in sign, and span 2.9, or 10% of ωB97M-V's value. They share the structures and the model of the water, whose errors aren't in that spread.", "in_another_continuum": {"ωB97M-V in C-PCM": 43.9}}], "free_energy's_parts_kJ_per_mol": {"ωB97M-V energy in a vacuum": -2359.1, "ωB97M-V SMD solvation": 2223.3, "B3LYP-D4 nuclear motion, with spin and symmetry": -29.8, "total with no outer waters": -165.6, "ωB97M-V change to the model with outer waters": 88.5, "total with 12 outer waters": -77.1}, "species": [{"species": "[In(H₂O)₆]³⁺", "spin": "singlet", "coordination_number": 6, "shape": "octahedral", "bonds_to_the_centre": [{"donor": "H₂O", "B3LYP-D4_lengths_Å": [2.191, 2.192, 2.193, 2.193, 2.197, 2.199], "ωB97M-V_bond_orders": [0.33, 0.33, 0.33, 0.33, 0.33, 0.33]}], "ωB97M-V_charges_e": {"In": 1.79, "H₂O, on average": 0.2}, "most_positive_proton": {"on": "O", "ωB97M-V_charge_e": 0.451, "B3LYP-D4_bond_length_Å": 0.974}, "ωB97M-V_levels_eV": {"highest filled": -13.05, "lowest empty": -0.287}, "ωB97M-V_dipole_D": 6.04, "ωB97M-V_SMD_solvation_energy_kJ_per_mol": -1974.4, "CCSD_T1_diagnostic": 0.0109, "B3LYP-D4_zero_point_energy_kJ_per_mol": 389.9, "symmetry_number": 24, "searched": {"relaxations by the learned potential": 264, "constitutions ranked by DFT": 9, "forms that DFT began to relax": 6}, "other_forms": [{"form": "[In(H₂O)₇]³⁺", "spin": "singlet", "shape": "capped trigonal prismatic", "donors": {"H₂O": 7}, "free_energy_above_it_with_no_outer_waters_kJ_per_mol": {"ωB97M-V": 15.3, "PBE0-D3(BJ)": 21.7, "r²SCAN-D4": 11.4, "LC-ωPBE-D3(BJ)": 23.9}}, {"form": "[In(H₂O)₈]³⁺", "spin": "singlet", "shape": "square antiprismatic", "donors": {"H₂O": 8}, "free_energy_above_it_with_no_outer_waters_kJ_per_mol": {"ωB97M-V": 23.5, "PBE0-D3(BJ)": 35.5, "r²SCAN-D4": 18.6, "LC-ωPBE-D3(BJ)": 40.1}}], "forms_compared_with_outer_waters": {"about": "Each is from its own search, and as DFT left it. Their free energies are by ωB97M-V and the learned potential's vibrations, and are unsure by about 10 kJ/mol. ", "forms": [{"form": "[In(H₂O)₆]³⁺", "spin": "singlet", "shape": "octahedral", "donors": {"H₂O": 6}, "free_energy_kJ_per_mol": 0}, {"form": "[In(H₂O)₈]³⁺", "spin": "singlet", "shape": "dodecahedral", "donors": {"H₂O": 8}}]}, "its_clusters_with_outer_waters": [{"hydrogen_bonds_given_to_the_outer_waters": 12, "hydrogen_bonds_taken_from_them": 3, "ωB97M-V_charge_on_them_e": 0.91, "B3LYP-D4_bonds_to_the_centre_Å": {"H₂O": [2.196, 2.199, 2.2, 2.203, 2.204, 2.215]}, "ωB97M-V_chemical_potential_less_that_with_no_outer_waters_kJ_per_mol": -68.6}, {"hydrogen_bonds_given_to_the_outer_waters": 12, "hydrogen_bonds_taken_from_them": 2, "ωB97M-V_charge_on_them_e": 0.98, "B3LYP-D4_bonds_to_the_centre_Å": {"H₂O": [2.168, 2.185, 2.198, 2.198, 2.219, 2.233]}, "ωB97M-V_chemical_potential_less_that_with_no_outer_waters_kJ_per_mol": -74.7}]}, {"species": "C₅H₇NO₄²⁻", "spin": "singlet", "most_positive_proton": {"on": "N", "ωB97M-V_charge_e": 0.292, "B3LYP-D4_bond_length_Å": 1.022}, "ωB97M-V_most_negative_donor's_charge_e": -0.79, "ωB97M-V_levels_eV": {"highest filled": -8.97, "lowest empty": 1.193}, "ωB97M-V_dipole_D": 11.01, "ωB97M-V_SMD_solvation_energy_kJ_per_mol": -866.5, "CCSD_T1_diagnostic": 0.0163, "B3LYP-D4_zero_point_energy_kJ_per_mol": 330.0, "symmetry_number": 1, "searched": {"relaxations by the learned potential": 220, "constitutions ranked by DFT": 1, "forms that DFT began to relax": 5}, "its_clusters_with_outer_waters": [{"hydrogen_bonds_given_to_the_outer_waters": 0, "hydrogen_bonds_taken_from_them": 9, "ωB97M-V_charge_on_them_e": -0.71, "ωB97M-V_chemical_potential_less_that_with_no_outer_waters_kJ_per_mol": -39.1}, {"hydrogen_bonds_given_to_the_outer_waters": 1, "hydrogen_bonds_taken_from_them": 10, "ωB97M-V_charge_on_them_e": -0.72, "ωB97M-V_chemical_potential_less_that_with_no_outer_waters_kJ_per_mol": -47.2}, {"hydrogen_bonds_given_to_the_outer_waters": 1, "hydrogen_bonds_taken_from_them": 10, "ωB97M-V_charge_on_them_e": -0.74, "ωB97M-V_chemical_potential_less_that_with_no_outer_waters_kJ_per_mol": -45.8}]}, {"species": "[In(C₅H₇NO₄)(H₂O)₃]⁺", "spin": "singlet", "coordination_number": 6, "shape": "distorted octahedral", "opposite_each_other": ["H₂O and amine N of C₅H₇NO₄", "H₂O and carboxyl O (like atom 2) of C₅H₇NO₄", "H₂O and carboxyl O (like atom 4) of C₅H₇NO₄"], "bonds_to_the_centre": [{"donor": "carboxyl O (like atom 4) of C₅H₇NO₄", "B3LYP-D4_lengths_Å": [2.133], "ωB97M-V_bond_orders": [0.41]}, {"donor": "carboxyl O (like atom 2) of C₅H₇NO₄", "B3LYP-D4_lengths_Å": [2.167], "ωB97M-V_bond_orders": [0.37]}, {"donor": "amine N of C₅H₇NO₄", "B3LYP-D4_lengths_Å": [2.239], "ωB97M-V_bond_orders": [0.36]}, {"donor": "H₂O", "B3LYP-D4_lengths_Å": [2.214, 2.237, 2.249], "ωB97M-V_bond_orders": [0.31, 0.3, 0.29]}], "ωB97M-V_charges_e": {"In": 1.62, "C₅H₇NO₄": -1.18, "H₂O, on average": 0.19}, "most_positive_proton": {"on": "O", "ωB97M-V_charge_e": 0.445, "B3LYP-D4_bond_length_Å": 0.973}, "ωB97M-V_levels_eV": {"highest filled": -10.145, "lowest empty": 0.142}, "ωB97M-V_dipole_D": 22.45, "ωB97M-V_SMD_solvation_energy_kJ_per_mol": -525.2, "CCSD_T1_diagnostic": 0.0148, "B3LYP-D4_zero_point_energy_kJ_per_mol": 538.5, "symmetry_number": 1, "searched": {"relaxations by the learned potential": 264, "constitutions ranked by DFT": 32, "forms that DFT began to relax": 9}, "other_forms": [{"form": "[In(C₅H₇NO₄)(H₂O)₄]⁺", "spin": "singlet", "shape": "pentagonal bipyramidal", "donors": {"amine N of C₅H₇NO₄": 1, "carboxyl O (like atom 4) of C₅H₇NO₄": 1, "carboxyl O (like atom 2) of C₅H₇NO₄": 1, "H₂O": 4}, "free_energy_above_it_with_no_outer_waters_kJ_per_mol": {"ωB97M-V": 22.7, "PBE0-D3(BJ)": 29.3, "r²SCAN-D4": 20.4, "LC-ωPBE-D3(BJ)": 31.3}}, {"form": "[In(C₅H₈NO₄)(OH)(H₂O)₃]⁺", "spin": "singlet", "shape": "trigonal bipyramidal", "donors": {"carboxyl O (like atom 4) of C₅H₈NO₄": 1, "OH": 1, "H₂O": 3}, "the_ligands'_movable_protons_are_on": {"amine N": 1}, "free_energy_above_it_with_no_outer_waters_kJ_per_mol": {"ωB97M-V": 24.9, "PBE0-D3(BJ)": 15.0, "r²SCAN-D4": 8.5, "LC-ωPBE-D3(BJ)": 28.0}}], "B3LYP-D4_harmonic_wavenumbers_cm⁻¹": "32 48 60 71 90 92 105 124 130 133 147 150 163 173 229 236 282 294 319 335 349 370 431 462 474 482 486 493 571 615 630 658 673 684 717 756 796 829 892 919 953 1022 1039 1090 1110 1163 1191 1260 1312 1342 1351 1364 1391 1394 1434 1447 1578 1579 1583 1587 1626 1663 3056 3066 3106 3118 3130 3466 3532 3722 3723 3727 3795 3797 3802", "B3LYP-D4_atoms_Å": "In 0.000 0.000 0.000; N 0.404 2.162 -0.420; C 1.668 2.233 -1.194; C 2.911 2.298 -0.284; C 3.346 1.017 0.462; C 2.554 0.660 1.715; O 1.421 0.035 1.591; O 3.008 0.943 2.833; C 1.778 1.033 -2.158; O 1.168 -0.055 -1.825; O 2.479 1.144 -3.169; H -0.369 2.547 -0.971; H 0.464 2.730 0.431; H 1.661 3.144 -1.810; H 3.748 2.592 -0.933; H 2.767 3.124 0.431; H 3.335 0.153 -0.221; H 4.386 1.167 0.780; O -1.806 -0.292 -1.308; O -0.029 -2.210 0.138; O -1.544 0.194 1.607; H -1.837 0.299 -2.081; H -2.666 -0.197 -0.863; H -0.876 -2.624 -0.102; H 0.209 -2.567 1.012; H -1.168 0.476 2.459; H -2.268 0.817 1.415", "forms_compared_with_outer_waters": {"about": "Each is from its own search, and as DFT left it. Their free energies are by ωB97M-V and the learned potential's vibrations, and are unsure by about 10 kJ/mol. ", "forms": [{"form": "[In(C₅H₇NO₄)(H₂O)₃]⁺", "spin": "singlet", "shape": "octahedral", "donors": {"amine N of C₅H₇NO₄": 1, "carboxyl O (like atom 4) of C₅H₇NO₄": 1, "carboxyl O (like atom 2) of C₅H₇NO₄": 1, "H₂O": 3}, "free_energy_kJ_per_mol": 0}, {"form": "[In(C₅H₇NO₄)(H₂O)₄]⁺", "spin": "singlet", "shape": "pentagonal bipyramidal", "donors": {"amine N of C₅H₇NO₄": 1, "carboxyl O (like atom 4) of C₅H₇NO₄": 1, "carboxyl O (like atom 2) of C₅H₇NO₄": 1, "H₂O": 4}, "free_energy_kJ_per_mol": 33}]}, "its_clusters_with_outer_waters": [{"hydrogen_bonds_given_to_the_outer_waters": 8, "hydrogen_bonds_taken_from_them": 5, "ωB97M-V_charge_on_them_e": 0.37, "B3LYP-D4_bonds_to_the_centre_Å": {"carboxyl O (like atom 4) of C₅H₇NO₄": [2.177], "carboxyl O (like atom 2) of C₅H₇NO₄": [2.184], "amine N of C₅H₇NO₄": [2.237], "H₂O": [2.17, 2.195, 2.248]}, "ωB97M-V_chemical_potential_less_that_with_no_outer_waters_kJ_per_mol": -54.3}], "the_first_cluster's_B3LYP-D4_atoms_Å": "In 0.000 0.000 0.000; N 0.871 2.010 -0.451; C 2.025 1.842 -1.362; C 3.354 1.662 -0.600; C 3.542 0.369 0.222; C 2.727 0.303 1.505; O 1.568 -0.249 1.490; O 3.200 0.795 2.556; C 1.784 0.650 -2.309; O 1.084 -0.327 -1.868; O 2.300 0.661 -3.442; H 0.132 2.554 -0.922; H 1.127 2.518 0.409; H 2.126 2.737 -1.992; H 4.156 1.696 -1.351; H 3.493 2.542 0.047; H 3.317 -0.514 -0.393; H 4.601 0.318 0.510; O -1.795 0.258 -1.330; O -0.249 -2.149 0.166; O -1.388 0.579 1.598; H -1.764 -0.298 -2.160; H -2.624 0.029 -0.834; H -0.874 -2.554 -0.516; H -0.573 -2.444 1.068; H -1.169 0.189 2.494; H -2.308 0.284 1.370; O 1.654 0.228 4.739; H 1.634 1.027 5.287; H 2.210 0.465 3.951; O -0.791 -0.542 3.930; H 0.112 -0.256 4.249; H -1.406 -0.348 4.653; O 0.169 -5.084 -2.244; H 0.072 -5.969 -1.862; H 0.877 -4.647 -1.709; O -3.671 -0.350 0.487; H -3.691 -1.342 0.584; H -4.583 -0.036 0.574; O -1.232 -2.845 2.522; H -0.845 -3.621 2.954; H -1.058 -2.078 3.122; O -1.658 -1.268 -3.512; H -2.383 -1.163 -4.147; H -0.818 -1.169 -4.038; O -1.478 2.959 -2.046; H -1.746 2.039 -1.833; H -2.140 3.518 -1.612; O -1.794 -3.282 -1.618; H -1.178 -4.008 -1.890; H -1.794 -2.637 -2.364; O 1.429 3.164 2.304; H 0.607 2.958 2.775; H 2.048 2.465 2.586; O -3.432 -3.019 0.704; H -2.947 -3.214 -0.125; H -2.743 -3.042 1.401; O 0.620 -0.964 -4.969; H 1.046 -1.817 -5.145; H 1.286 -0.448 -4.452; O 1.967 -3.583 -0.769; H 1.281 -3.034 -0.330; H 2.426 -4.038 -0.047"}], "run_times": ["a search by a learned potential (OrbMol-v2, with a cheap continuum), with single points by B3LYP-D4 in C-PCM water in PySCF, 2 runs (3 to 25 atoms): 18 to 179 s each on 8 vCPUs (AMD EPYC).", "relaxation of the likeliest forms by B3LYP-D4 in C-PCM water, in PySCF, 3 runs (17 to 25 atoms): 99 to 591 s each on 8 vCPUs (AMD EPYC, Intel Xeon).", "a search by a learned potential (OrbMol-v2, with a cheap continuum), with single points and forces by B3LYP-D4 in C-PCM water in PySCF (25 atoms): 411 s on 8 vCPUs (AMD EPYC).", "relaxation of the likeliest forms by B3LYP-D4 in C-PCM water, in PySCF (3 atoms): 17 s on 4 vCPUs (AMD EPYC).", "vibrations by B3LYP-D4 in C-PCM water, in PySCF (3 atoms): 5 s on 4 vCPUs (AMD EPYC).", "def2-TZVPD single points in PySCF, in four functionals in SMD water, and in ωB97M-V also in C-PCM and a vacuum, 9 runs (3 to 25 atoms): 11 to 590 s each on 4 vCPUs (AMD EPYC, Intel Xeon).", "vibrations by B3LYP-D4 in C-PCM water, in PySCF, 7 runs (17 to 30 atoms): 238 to 1,916 s each on 16 vCPUs (AMD EPYC, Intel Xeon).", "a search of outer waters by a learned potential (OrbMol-v2, with a cheap continuum), 9 runs (53 to 66 atoms): 602 to 1,587 s each on 32 vCPUs (AMD EPYC, Intel Xeon).", "relaxation with outer waters by B3LYP-D4 in C-PCM water, in PySCF, 7 runs (53 to 61 atoms): 725 to 1,228 s each on 16 vCPUs (AMD EPYC, Intel Xeon).", "def2-TZVPD single points in PySCF, in three functionals in SMD water, 5 runs (53 to 55 atoms): 1,030 to 1,727 s each on 16 vCPUs (AMD EPYC, Intel Xeon).", "def2-TZVPD single points in PySCF, in three functionals in SMD water, 4 runs (61 to 66 atoms): 846 to 1,891 s each on 32 vCPUs (AMD EPYC, Intel Xeon).", "vibrations with outer waters by B3LYP-D4 in C-PCM water, in PySCF, 14 runs (53 to 63 atoms): 1,533 to 3,709 s each on 32 vCPUs (AMD EPYC, Intel Xeon).", "a search by a learned potential (OrbMol-v2, with a cheap continuum), with single points by B3LYP-D4 in C-PCM water in PySCF (17 atoms): 163 s on 16 vCPUs (AMD EPYC).", "a search by a learned potential (OrbMol-v2, with a cheap continuum), with single points and forces by B3LYP-D4 in C-PCM water in PySCF (36 atoms): 1,125 s on 16 vCPUs (AMD EPYC).", "relaxation of the likeliest forms by B3LYP-D4 in C-PCM water, in PySCF (33 atoms): 1,488 s on 16 vCPUs (Intel Xeon).", "def2-TZVPD single points in PySCF, in four functionals in SMD water, and in ωB97M-V also in C-PCM and a vacuum, 4 runs (27 to 33 atoms): 663 to 1,361 s each on 8 vCPUs (AMD EPYC, Intel Xeon).", "a search for forms with more bound waters by a learned potential (OrbMol-v2, with a cheap continuum), with single points by B3LYP-D4 in C-PCM water in PySCF (30 atoms): 139 s on 8 vCPUs (AMD EPYC).", "relaxation with outer waters by B3LYP-D4 in C-PCM water, in PySCF, 2 runs (63 to 66 atoms): 931 to 1,384 s each on 32 vCPUs (AMD EPYC)."]}